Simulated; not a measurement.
{"formula": "SrCa3Te4", "space_group": "Cmmm", "property": "point defect", "of": {"defect": "La on Sr's site"}, "method": {"name": "r²SCAN+rVV10 supercell at one k-point, searched from several starting structures in PBEsol, corrected for its size, and set against HSE06's band edges", "program": "VASP 6.6.1, with our DFT code for the band edges and the permittivity, and pydefect 0.10.1 for the correction"}, "notes": ["Charges from +1 to −3 were calculated, in a supercell of 48 atoms whose images lie 12.0 Å apart. There, at one mean-value k-point, away from Γ, VASP relaxed 17 defect structures with PBEsol, and then, with r²SCAN+rVV10, the best at each charge that the defect held. A relaxation stops, often at its first step in the second functional, once it is predicted to gain under 4 meV more in the first or 8 meV in the second, and that gain is counted. One that runs out of steps may have up to 50 meV left. The size correction (after Kumagai and Oba) uses a static permittivity of 11.2.", "The remaining notes are on the crystal's structure and ground state.", "The gap in r²SCAN+rVV10 is typically 20 to 30% too narrow, by our tests.", "With spin–orbit coupling a gap in r²SCAN+rVV10 is usually too narrow, so it needn't be nearer the real one than the gap without."], "caution": "Some of these results are doubtful; see the notes after them.", "values": {"host_band_gap_eV": 2.31, "stable_charges": [1, 0], "transition_levels": [{"charges": "+1/0", "above_valence_band_eV": 2.25, "below_conduction_band_eV": 0.06, "kind": "probably a shallow donor"}], "formation_energy_with_fermi_level_at_valence_band_top_eV": {"+1": -1.75, "0": 0.51}, "formation_energy_with_fermi_level_in_mid_gap_eV": -0.59, "growth_for_these_energies": {"favours_the_defect": "most", "chemical_potentials_from_elements_at_0_K_eV": {"La": -0.03, "Sr": -0.42}, "in_equilibrium_with": ["the phases into which the crystal would decompose, in its place", "solid SrTe from the Materials Project", "solid LaTe from the Materials Project"]}, "unpaired_electrons": {"+1": 0, "0": 1}}, "structure": {"cell": {"a": 9.095, "b": 12.858, "c": 4.545}, "sites": [["Sr", "2a", 0, 0, 0], ["Ca", "2b", 0.5, 0, 0], ["Ca", "4f", 0.25, 0.25, 0.5], ["Te", "4h", 0.2586, 0, 0.5], ["Te", "4i", 0, 0.2543, 0]], "relaxed_in": "r²SCAN+rVV10", "starting_structure": "a calculated one from the Alexandria database"}, "ground_state": {"method": "r²SCAN+rVV10", "program": "our DFT code", "energy_above_hull_meV_per_atom": 9, "magnetic_order": "none"}, "notes_on_the_results": {"notes": ["Aligned by the mean electrostatic potential, HSE06's valence-band top lies 0.24 eV below r²SCAN+rVV10's, and its conduction-band bottom 0.16 eV above r²SCAN+rVV10's, whose gap is 1.91 eV with the supercell's settings. These values leave out spin–orbit coupling, which narrows the ground state's gap by 0.27 eV. Unless it is said below, a deep level stays put while those edges move, so its depth changes by that edge's shift.", "At a charge of 0 the electron has a wide orbital made of the band's own states, so that electron's energy is counted from the conduction-band bottom, and moves with it from r²SCAN to HSE06.", "At a charge of +1, it has 6 Te at 3.20 Å, where Sr had 6 Te at 3.27 Å. At a charge of 0, with one unpaired electron, it has 6 Te at 3.21 Å, where Sr had 6 Te at 3.27 Å.", "These energies put the crystal 9 meV per atom above its competing phases of other formulas, which is within the functional's error, so it is taken as level with them, which narrows the chemical potentials' range or fixes them.", "Where La has a partly filled d or f shell, its levels are less sure, since r²SCAN misplaces such a shell. At a charge of −1 the extra electrons spread widely from each of the search's usual starting structures that settled in PBEsol, whose conduction band lies too low. So three distorted starting structures were relaxed again at a k-point where that band lies 0.60 eV higher. None gave a settled structure with those electrons localised in the gap. A DX centre isn't ruled out.", "With the Fermi level at the valence-band top, the formation energy is 3.00 eV at a charge of −1 and 5.76 eV at −2. By these runs those charges are never stable, and in a larger cell the defect may not keep them.", "With the Fermi level less than 1.75 eV above the valence-band top its energy is below zero, so it would form until it had pushed the Fermi level back.", "The level (+1/0) is probably shallow, since nearly all of its depth is the correction for the cell's size. Only the nearest neighbours are listed, so longer bonds may be left out."], "on_the_method": {"known_error": "Twenty donors' levels were 0.15 eV from measured ones on average, but the seven deeper than 0.1 eV were 0.4 off and the worst 1.4; formation energies were 0.5 eV off for Schottky and Frenkel pairs, nearly all in halides, and a like calculation of neutral oxygen vacancies was 0.8 eV off."}}, "run_times": {"this_property": ["Our DFT code, r²SCAN single point, 2 runs (8 atoms): 9 s (32 k-points) and 18 s (128 k-points) on 4 vCPUs (AMD EPYC).", "Our DFT code, r²SCAN single point with band energies, 2 runs (8 atoms, 32 k-points): 10 s (bands at 15 k-points) and 16 s (bands at 63 k-points) on 4 vCPUs (AMD EPYC).", "Our DFT code, HSE06 single point with band energies (8 atoms, 45 k-points, bands at 1 k-point): 47 s on 16 vCPUs (Intel Xeon).", "Our DFT code, r²SCAN single point with band energies (8 atoms, 105 k-points, bands at 4 k-points): 10 s on 4 vCPUs (Intel Xeon).", "Our DFT code, r²SCAN DFPT Γ-point phonons, permittivity and Born charges with their ground state (8 atoms, 54 k-points, further k-points of its own for the field's response): 1.9 min on 16 vCPUs (Intel Xeon).", "pydefect, finite-size charge corrections, 19 runs: 2 to 3 s each on 4 vCPUs, summing to 41 s.", "Its runs, timed or not, include those on the perfect crystal, and any on an element, but not those behind its hull of competing phases."]}}